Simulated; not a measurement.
{"formula": "Cs2LiSbBr6", "space_group": "Fm-3m", "property": "electric field gradients and quadrupole couplings", "method": {"name": "r²SCAN+rVV10", "program": "dft", "known_error": "In our tests on 74 crystals, 83 quadrupole couplings of various elements lay typically 10% from the measured ones, and within 25% four times in five, though small ones can be far off."}, "notes": ["The gradients are for atoms at rest. Vzz is the tensor's principal value of largest size. A coupling is the size of eQVzz/h, for the isotope's tabulated quadrupole moment Q (Stone, IAEA, INDC(NDS)-0833, 2021).", "Spin–orbit coupling is left out, which can move the gradients at and beside Sb. In our tests it moved some heavy elements' by next to nothing, and Bi's in Bi₂Se₃ by over half.", "The remaining notes are on the crystal's structure and ground state.", "The gap of a halide in r²SCAN+rVV10 is typically 25 to 35% too narrow, by our tests."], "values": {"sites": {"Cs": {"Vzz_1e21_V_per_m2": 0.0}, "Li": {"Vzz_1e21_V_per_m2": 0.0}, "Sb": {"Vzz_1e21_V_per_m2": 0.0}, "Br": {"Vzz_1e21_V_per_m2": 25.5, "asymmetry": 0.0, "Vzz_axis": "along ⟨100⟩ (along its bonds to Li and Sb)", "isotope": "79Br", "quadrupole_coupling_size_MHz": 190, "highest_NQR_line_MHz": 95.2}}}, "structure": {"cell": {"a": 10.984}, "sites": [["Cs", "8c", 0.25, 0.25, 0.25], ["Li", "4a", 0, 0, 0], ["Sb", "4b", 0.5, 0.5, 0.5], ["Br", "24e", 0.2463, 0, 0]], "relaxed_in": "r²SCAN+rVV10", "starting_structure": "a calculated one from the Materials Project"}, "ground_state": {"method": "r²SCAN+rVV10", "program": "dft", "energy_above_hull_meV_per_atom": 8, "magnetic_order": "none"}, "notes_on_the_results": {"notes": ["Among the atoms of Br, Vzz lies along 3 different directions.", "By Löwdin's projections, Br's p orbital along the axis of Vzz holds 1.67 electrons, and the two across it 1.88 each on average. These counts move charge from anions to cations, so they compare only between sites with like neighbours, and to about 0.03 electron. In our tests such counts followed large changes of a gradient, but not always those of about 10%."]}, "run_times": {"this_property": ["r²SCAN+rVV10 single point with electric field gradients (10 atoms, 5×5×5 k-mesh): 7 s on 4 vCPUs (AMD EPYC).", "r²SCAN+rVV10 single point (10 atoms, 5×5×5 k-mesh): 9 s on 4 vCPUs (AMD EPYC).", "Together these used 64 vCPU-seconds."]}}